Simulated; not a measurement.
{"formula": "In3CrO6", "space_group": "R-3", "property": "lattice thermal conductivity", "of": {"temperature_K": 300}, "method": {"name": "the phonons' Boltzmann equation with three-phonon, four-phonon and isotope scattering but none by spins, and wave-like tunnelling between branches, on forces from r²SCAN+U", "program": "The DFT code, phono3py 4.13 and FourPhonon 1.3, with our own scripts for the force constants", "known_error": "In our test of r²SCAN near 300 K on 44 crystals that are bonded in three dimensions, it lay typically 13% above single crystals' measured values and 50% above polycrystals', and one in ten was off by a factor of 2. None of those was a metal or a magnet, or held hydrogen."}, "notes": ["The conductivity is a mean over directions, for the perfect lattice as it is at 0 K, whether or not that survives to this temperature.", "The force constants were fitted to the forces in 70 randomly displaced supercells, with Born charges found by perturbation theory with PBEsol+U, on the crystal as relaxed in that, with a U of 2.8 eV on Cr.", "The forces are those of the ferrimagnetic state that was calculated, at 0 K. Heat that the spins carry is left out, and so is their scattering of phonons. That scattering would lower the lattice's part, above all where the spins are disordered. In our test at 300 K, MnF₂, MnO and MnTe, and NiO and Fe₂O₃ with a U, came out at 0.7 to 1.4 times their measured conductivities, but Cr₂O₃ at 3.4 times.", "The strongest bonds set the cubic forces' share, which says little of a loosely held atom.", "The carriers' medians are weighted by the heat that each mode carries, and that of the free path needn't be the product of the other two. These medians follow whichever modes still carry the heat, so more scattering can raise them.", "Branches are counted from the lowest at each wavevector.", "The phonons' mesh has 375 wavevectors, and a listed mode's share of the heat is that of all its equivalent wavevectors together. The modes nearest Γ also stand for the longer waves that the mesh misses, so their shares, and those of the lowest frequencies, depend on the mesh.", "Tunnelling between branches is in the conductivity, and is left out of the shares of the heat and of the medians.", "The crystal is taken as perfectly ordered, and any mixing of its elements on one kind of site, as in a solid solution, would usually lower the conductivity, and greatly if their masses differ widely.", "An element's sites are numbered in the order in which the structure lists them.", "The heat capacity and the diffusivity too are the vibrations' alone.", "Wavevectors q are in the reciprocal axes of the conventional cell.", "The remaining notes are on the crystal's structure and ground state.", "In our tests on oxides, the gap in r²SCAN with a U missed measured ones by 0.5 eV on average, and was about as often too wide as too narrow.", "r²SCAN+U can choose the wrong magnetic order, or give one to a crystal that really has none."], "caution": "The crystal's structure or ground state is in some doubt; see the notes after the results.", "values": {"conductivity_W_per_m_K": 14, "conductivity_by_axis_W_per_m_K": {"a": 15, "b": 15, "c": 12}, "isotopically_pure_conductivity_W_per_m_K": 14, "conductivity_in_100_nm_grains_W_per_m_K": 6.1, "conductivity_by_axis_within_one_100_nm_grain_W_per_m_K": {"a": 6.6, "b": 6.6, "c": 5.3}, "frequency_below_which_heat_is_carried_in_100_nm_grains_cm-1": {"50%": 79, "90%": 167}, "percent_of_heat_by_the_lowest_three_branches_in_100_nm_grains": 72, "lattice_thermal_diffusivity_mm2_per_s": 5.3, "isochoric_heat_capacity_MJ_per_m3_K": 2.63, "heat_carriers": {"median_free_path_nm": 160, "median_speed_km_per_s": 3.2, "median_lifetime_ps": 38, "percent_of_heat_capacity_that_carries_half_the_heat": 0.4}, "frequency_below_which_heat_is_carried_cm-1": {"50%": 56, "90%": 117}, "percent_of_heat_by_frequency_cm-1": {"0 to 40": 32, "40 to 60": 22, "60 to 80": 21, "80 to 100": 11, "100 to 120": 5, "120 to 140": 3, "140 to 160": 2, "over 160": 5}, "percent_of_heat_by_branch": {"1": 25, "2": 35, "3": 27, "4": 2, "5": 2, "6": 1, "7 to 60": 9}, "modes_that_carry_the_most_heat": [{"branch": 2, "at": "q = (1/5, 0, 0)", "equivalent_wavevectors": 6, "frequency_cm-1": 31, "speed_km_per_s": 3.6, "lifetime_ps": 170, "percent_of_heat": 8.8}, {"branch": 3, "at": "q = (1/5, 0, 0)", "equivalent_wavevectors": 6, "frequency_cm-1": 56, "speed_km_per_s": 6.4, "lifetime_ps": 52, "percent_of_heat": 8.3}, {"branch": 3, "at": "q = (0, 1/5, 1/5)", "equivalent_wavevectors": 6, "frequency_cm-1": 69, "speed_km_per_s": 6.2, "lifetime_ps": 39, "percent_of_heat": 4.7}, {"branch": 1, "at": "q = (1/5, 0, 0)", "equivalent_wavevectors": 6, "frequency_cm-1": 26, "speed_km_per_s": 3.1, "lifetime_ps": 97, "percent_of_heat": 3.6}, {"branch": 3, "at": "q = (1/5, 0, 1/5)", "equivalent_wavevectors": 6, "frequency_cm-1": 67, "speed_km_per_s": 6.1, "lifetime_ps": 29, "percent_of_heat": 3.4}, {"branch": 1, "at": "q = (0, 0, 1/5)", "equivalent_wavevectors": 2, "frequency_cm-1": 20, "speed_km_per_s": 3.2, "lifetime_ps": 330, "percent_of_heat": 3.3}, {"branch": 2, "at": "q = (0, 0, 1/5)", "equivalent_wavevectors": 2, "frequency_cm-1": 20, "speed_km_per_s": 3.2, "lifetime_ps": 330, "percent_of_heat": 3.3}, {"branch": 2, "at": "q = (1/5, 0, 1/5)", "equivalent_wavevectors": 6, "frequency_cm-1": 37, "speed_km_per_s": 3.5, "lifetime_ps": 80, "percent_of_heat": 3.1}], "heat_capacity_weighted_anharmonic_linewidth_percent_of_frequency": 1.4, "cubic_forces_at_classical_thermal_displacements_percent_of_harmonic": 15, "four_phonon_percent_of_heat_carrying_phonons_scattering": 3, "tunnelling_percent_of_conductivity": 3}, "structure": {"cell": {"a": 8.954, "c": 10.575}, "sites": [["In", "18f", 0.0421, 0.2667, 0.2069], ["Cr", "3a", 0, 0, 0], ["Cr", "3b", 0, 0, 0.5], ["O", "18f", 0.0245, 0.2046, 0.4031], ["O", "18f", 0.0269, 0.185, 0.8823]], "relaxed_in": "r²SCAN+U (U = 1 eV on Cr)", "starting_structure": "a calculated one from the Alexandria database"}, "ground_state": {"method": "r²SCAN+U", "program": "dft", "energy_above_hull_meV_per_atom": 13, "magnetic_order": "ferrimagnetic", "kind_of_order_is_decided_in_this_method": false}, "notes_on_the_results": {"notes": ["The conductivity would be 3% higher without four-phonon scattering, and unchanged in the relaxation-time approximation.", "Our own correction for the longest sound waves, which phono3py's mesh samples poorly, gives 19% of the conductivity.", "The grains' walls are taken to scatter every phonon. The conductivity in grains includes 0.39 W/(m K) of tunnelling, which was calculated again with the walls' scattering added to the modes' widths. The values by axis within one grain include tunnelling.", "By the fitted force constants, the lowest optical mode at Γ is 111 cm⁻¹, with 85% of its kinetic energy on In and 11% on O; and the lowest mode of the waves that double the cell, at q = (1/2, 0, 1/2), is 75 cm⁻¹, with 78% of its kinetic energy on In and 15% on O (11% on O1). A mode can be low because its atoms are heavy, so these shares needn't show which atom is held most loosely.", "A separate calculation of its harmonic spectrum, by frozen waves, found no imaginary mode at its own wavevectors.", "The remaining notes are on the crystal's structure and ground state.", "The magnetic order is undecided, since the lowest states are too close to rank with confidence. Its opposed Cr moments are equal, as in an antiferromagnet, and it counts as ferrimagnetic only because no symmetry relates their sites."]}, "run_times": {"this_property": ["Drawing of randomly displaced supercells: 2 s on 4 vCPUs (Intel Xeon).", "r²SCAN+U single point, 74 runs (spin-polarised): from 17 s (60 atoms, 2×2×2 k-mesh) to 2.8 min (100 atoms, 18 k-points) on 16 vCPUs, summing to 47 min.", "PBEsol+U single point (20 atoms, 54 k-points, spin-polarised): 12 s on 4 vCPUs (AMD EPYC).", "PBEsol+U single point (20 atoms, 196 k-points, spin-polarised): 14 s on 16 vCPUs (AMD EPYC).", "PBEsol+U relaxation (20 atoms, 54 k-points, spin-polarised, 4 steps): 9 s on 16 vCPUs (AMD EPYC).", "PBEsol+U single point with band energies, 2 runs (20 atoms, 196 k-points, spin-polarised): 12 s (bands at 6 k-points) and 21 s (bands at 62 k-points) on 16 vCPUs (AMD EPYC).", "PBEsol+U DFPT permittivity and Born charges with their ground state (20 atoms, 54 k-points, further k-points of its own for the field's response, spin-polarised): 48 s on 16 vCPUs (AMD EPYC).", "phono3py and FourPhonon, phonon Boltzmann transport with three-phonon scattering and randomly sampled four-phonon processes, after a fit of force constants to given forces (20 atoms, 375 three-phonon q-points): 4.9 min on 16 vCPUs (AMD EPYC).", "Together these used 14 vCPU-hours."]}}